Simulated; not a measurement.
{"conductor": "VSi2 (C40)", "space_group": "P6_222 (180)", "shape": "a free-standing wire along [2-1-10]", "atoms_in_the_bare_cut's_repeat": "V6Si12", "nominal_diameter_nm_at_r²SCAN's_lattice": 0.79, "series": ["The wires of VSi2 (C40) along [2-1-10]", "Conductors' bare wires of about 0.8 nm in diameter"], "about": "The ballistic conductance counts the channels that are open along the current, with the atoms at rest. It's the most that this perfect periodic structure could pass, with ideal contacts, and isn't a resistivity: a real line conducts far less once it's longer than a mean free path, and roughness can scatter its surface's states most.", "method": "Plane-wave PAW DFT in VASP, in r²SCAN, PBEsol and RPBE, at 450 eV, with the datasets Si and V_pv, about 11 Å of vacuum and no dipole correction. The structure is r²SCAN's, and in PBEsol and RPBE it's scaled evenly to that method's own bulk volume, without being relaxed again. The self-consistent run, which gives the work function, has a Gaussian smearing of 0.06 eV, and k-points that span 60 Å or more. In its fixed potential we took the bands and their slopes at 42 k-points in r²SCAN, on a mesh that is 3 times as fine near the Fermi level. Our own script then continued each level linearly across its cell of that mesh, found the chemical potential at 300 K, and averaged the number of open channels over the electrons' energies. The bulk's values are calculated likewise, along the same direction. The nominal diameter and cross-section are those of a cylinder that holds the conductor's atoms at the bulk's mean volume for an atom. The excess energy is at 0 K, over as much of the bulk crystal as its atoms make. 1 fΩ m² is 10⁻¹⁵ Ω m², and one quantum is 77.5 µS.", "structure_found_by": "Of the round cuts of about this diameter through the crystal, we took the one that breaks the fewest bonds for its girth and keeps near the formula, by a count of bonds and not by DFT. It keeps r²SCAN's bulk lattice along its axis, in the shortest repeat. PBEsol relaxed all its atoms, both as cut and from a shaken start with no symmetry. The shaken one ended 0.344 eV lower, and r²SCAN then relaxed that. Longer repeats and other packings weren't searched, so it needn't be the lowest form, and a real wire might reconstruct or break up. r²SCAN's relaxation has 0.1 eV of smearing, and k-points that span 80 Å or more. With those it also tried a start with parallel moments and one with mixed signs. The cell is 0.031 eV lower with moments, so it was relaxed again with them, and the other methods start from those. Each method's final run also started from larger moments, whose state is taken, with no further relaxation, if it's over 3 meV lower. r²SCAN was also searched again with its final run's settings, from parallel and mixed moments, and the lowest settled state is taken if it's over 3 meV lower, in that method alone and with no further relaxation. Another magnetic order may be lower still.", "tests": "Our sums gave free electrons' exact conductance within 1% in one, two and three dimensions, but they can miscount at a node or a small gap, usually upwards, unless the mesh there is very fine. Several metals' bulk conductances are within about 1% of those that a second code, our DFT code, gave by another method, and CoSi's and CuAl2's within 3%. A finer mesh moved most tested bulks' by at most about 1%. In six wires, of Cu, Ru, Mo, NiAl, CoSi and NbAs, a cutoff of 600 eV, 5 Å more vacuum or denser k-points in the self-consistent run moved r²SCAN's conductance by at most 1.3%, its excess energy by 0.2% and its work function by 0.09 eV (2%). Two other settings matter more. ", "lab_check": "The conductance hasn't been checked against measurements. The work functions missed our check, on 24 clean faces of ten elements, in films of 1.5 nm or more, against Derry, Kern and Worth's recommended values (as arXiv:1902.07811 quotes them). On average r²SCAN's were 0.28 eV (5.9%) off, PBEsol's 0.20 eV (4.2%) and RPBE's 0.41 eV (8.7%), mostly too low, where our mark was 5%. Their changes between faces were 38 to 43% off, against a mark of 35%, though about 89% had the right sign.", "doubts": ["Some of these results are doubtful; see the notes after them."], "results": {"r²SCAN": {"ballistic_conductance_along": {"[2-1-10]": {"in_quanta_of_2e2_over_h": 2.06, "per_area_of_the_cross_section_per_fOhm_m2": 0.322, "the_bulk's_per_fOhm_m2": 0.408, "over_the_bulk's": 0.789, "quanta_with_the_chemical_potential_shifted_by_eV": {"-0.2": 2.46, "-0.1": 2.56, "+0.1": 2.14, "+0.2": 1.25}, "percent_in_the_up_spin": 50, "conductivity_over_the_bulk's_if_all_states_had_one_lifetime": 0.758}}, "density_of_states_at_the_chemical_potential_per_eV_and_atom_of_the_conductor": 0.388, "the_bulk's_density_of_states": 0.635, "work_function_eV": 4.66, "excess_energy_eV_per_atom": 0.859, "excess_energy_per_nominal_surface_J_m2": 2.19, "moments_in_the_atoms'_spheres_muB": {"least": -1.08, "most": 1.08, "sum": 0.0}}, "PBEsol": {"lengths_scaled_by": 0.9987, "ballistic_conductance_along": {"[2-1-10]": {"in_quanta_of_2e2_over_h": 2.8, "per_area_of_the_cross_section_per_fOhm_m2": 0.438, "the_bulk's_per_fOhm_m2": 0.43, "over_the_bulk's": 1.02, "quanta_with_the_chemical_potential_shifted_by_eV": {"-0.2": 4.29, "-0.1": 4.32, "+0.1": 2.56, "+0.2": 1.5}, "conductivity_over_the_bulk's_if_all_states_had_one_lifetime": 1.4}}, "density_of_states_at_the_chemical_potential_per_eV_and_atom_of_the_conductor": 0.42, "the_bulk's_density_of_states": 0.719, "work_function_eV": 4.64, "excess_energy_eV_per_atom": 0.956, "excess_energy_per_nominal_surface_J_m2": 2.44, "moments_in_the_atoms'_spheres_muB": "none"}, "RPBE": {"lengths_scaled_by": 1.0118, "ballistic_conductance_along": {"[2-1-10]": {"in_quanta_of_2e2_over_h": 2.9, "per_area_of_the_cross_section_per_fOhm_m2": 0.442, "the_bulk's_per_fOhm_m2": 0.417, "over_the_bulk's": 1.06, "quanta_with_the_chemical_potential_shifted_by_eV": {"-0.2": 4.48, "-0.1": 4.39, "+0.1": 2.2, "+0.2": 1.59}, "conductivity_over_the_bulk's_if_all_states_had_one_lifetime": 1.48}}, "density_of_states_at_the_chemical_potential_per_eV_and_atom_of_the_conductor": 0.474, "the_bulk's_density_of_states": 0.732, "work_function_eV": 4.52, "excess_energy_eV_per_atom": 0.768, "excess_energy_per_nominal_surface_J_m2": 1.91, "moments_in_the_atoms'_spheres_muB": "none"}}, "agreement_on_the_conductance_per_area": {"[2-1-10]": {"range_across_methods_as_percent_of_their_mean": 30, "it_is": "above the bulk's in some methods, and below it in others"}}, "inside_the_wire": {"about": "In r²SCAN. The shares of the conductance along [2-1-10] weigh each state by its projections on the atoms' spheres, which favour d orbitals.", "a_bond_joins_atoms_of_the_ideal_cut_within_A": 2.99, "percent_of_the_bulk's_bonds_lost": 33, "mean_change_in_a_bond's_length_percent": -1.1, "widest_distance_across_between_nuclei_A": 6.9, "percent_of_atoms_that_lost_a_bond": 78, "percent_of_the_conductance_on_those": 97}, "structure_in_r²SCAN": {"repeat_A": [[4.5326, 0.0, 0.0]], "currents'_directions": {"[2-1-10]": [1.0, 0.0, 0.0]}, "atoms_A": [["Si", 3.295, 5.233, 6.648], ["Si", 0.967, 4.074, 6.735], ["Si", 1.227, 5.227, 8.846], ["Si", 3.556, 4.068, 8.752], ["V", 1.063, 6.52, 6.671], ["V", 3.333, 2.672, 6.765], ["V", 3.46, 6.513, 8.829], ["V", 1.189, 2.666, 8.713], ["V", 2.203, 4.034, 10.727], ["V", 2.319, 4.049, 4.76], ["Si", -0.076, 5.401, 10.89], ["Si", 0.066, 5.42, 4.605], ["Si", -0.018, 2.977, 11.081], ["Si", 0.008, 2.997, 4.399], ["Si", 3.331, 7.577, 6.491], ["Si", 1.193, 7.57, 9.015], ["Si", 1.138, 1.813, 6.131], ["Si", 3.385, 1.803, 9.343]], "their_moments_muB": [-0.01, -0.01, 0.01, 0.01, 0.0, -1.0, 0.0, 1.0, -1.1, 1.1, 0.03, -0.03, 0.04, -0.04, -0.01, 0.01, 0.02, -0.02]}, "notes_on_the_results": {"doubts": ["An atom moved by 0.8 Å from the ideal cut, so this has partly rebuilt itself, and may no longer have the named faces or the crystal's packing.", "It has moments in r²SCAN, unlike the bulk in these runs. r²SCAN tends to overestimate a metal's moments, so they may be too large or spurious.", "The methods differ by over half on the largest moment, which is part of their spread.", "In PBEsol and RPBE the conductance changes by over half within 0.1 eV of the chemical potential, so a small error in the levels would move it much."]}, "run_times": ["r²SCAN relaxation of a bulk crystal, in VASP, 2 runs (9 atoms): 75 to 182 s each on 16 vCPUs (AMD EPYC, Intel Xeon).", "r²SCAN bands of a bulk crystal, in VASP (9 atoms): 498 s on 32 vCPUs (AMD EPYC).", "PBEsol relaxation of a bulk crystal, in VASP, 2 runs (9 atoms): 41 to 96 s each on 16 vCPUs (AMD EPYC).", "PBEsol bands of a bulk crystal, in VASP (9 atoms): 171 s on 32 vCPUs (AMD EPYC).", "RPBE relaxation of a bulk crystal, in VASP, 2 runs (9 atoms): 20 to 122 s each on 16 vCPUs (AMD EPYC, Intel Xeon).", "RPBE bands of a bulk crystal, in VASP (9 atoms): 220 s on 32 vCPUs (AMD EPYC).", "PBEsol relaxation of a wire, in VASP, 2 runs (18 atoms): 184 to 441 s each on 32 vCPUs (AMD EPYC).", "r²SCAN relaxation of a wire, in VASP, 2 runs (18 atoms): 504 to 546 s each on 32 vCPUs (AMD EPYC).", "r²SCAN single point of a wire, in VASP, 5 runs (18 atoms): 413 to 816 s each on 32 vCPUs (AMD EPYC).", "r²SCAN bands of a wire, in VASP (18 atoms): 2,407 s on 32 vCPUs (AMD EPYC).", "r²SCAN single point of a bulk crystal, in VASP (9 atoms): 678 s on 16 vCPUs (AMD EPYC).", "PBEsol bands of a wire, in VASP (18 atoms): 423 s on 32 vCPUs (AMD EPYC).", "PBEsol single point of a wire, in VASP (18 atoms): 218 s on 32 vCPUs (AMD EPYC).", "PBEsol single point of a bulk crystal, in VASP (9 atoms): 144 s on 16 vCPUs (AMD EPYC).", "RPBE bands of a wire, in VASP (18 atoms): 561 s on 32 vCPUs (Intel Xeon).", "RPBE single point of a wire, in VASP (18 atoms): 107 s on 32 vCPUs (AMD EPYC).", "RPBE single point of a bulk crystal, in VASP (9 atoms): 231 s on 16 vCPUs (AMD EPYC)."]}